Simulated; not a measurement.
{"formula": "C4H9NO3", "space_group": "P2_12_12_1", "property": "Bader charges", "method": {"name": "r²SCAN+rVV10, with Bader's analysis of the density", "program": "our DFT code", "known_error": "In our tests on over 100 crystals, our DFT code's and VASP's mean charges of an element differed by 0.01 e in the median, and by about 0.3 e at most, in perchlorates, where our DFT code's match a calculation with all the electrons."}, "notes": ["Sites are numbered by element in the order of the structure's list, and are given only where an element's atoms differ by 0.05 e or more.", "A Bader charge is not an oxidation state: in a salt it's usually smaller, and in an alloy it also counts how the atoms share the space.", "Our own script averages the atoms' charges, and gives any maximum of the density on a bond between two like atoms of a non-metal or metalloid to those atoms.", "The remaining notes are on the crystal's structure and ground state.", "In a crystal of molecules, the gap in r²SCAN+rVV10 was typically 35 to 45% narrower than by G₀W₀ in our tests."], "values": {"mean_charges_e": {"C": 0.64, "H": 0.26, "O": -1.26, "N": -1.16}, "charges_of_unlike_sites_e": {"C1": 1.77, "C2": -0.04, "C3": 0.29, "C4": 0.54, "H1": 0.52, "H2": 0.09, "H3": 0.48, "H4": 0.02, "H5": 0.52, "H6": 0.05, "H7": 0.01, "H8": 0.03, "H9": 0.64, "O1": -1.29, "O2": -1.21, "O3": -1.28}, "mean_basin_volumes_Å3": {"C": 6.9, "H": 4.4, "O": 16.2, "N": 12.4}}, "structure": {"cell": {"a": 5.068, "b": 7.479, "c": 13.552}, "sites": [["C", "4a", 0.0567, 0.0792, 0.2492], ["C", "4a", 0.0795, 0.4174, 0.4548], ["C", "4a", 0.1497, 0.1532, 0.1499], ["C", "4a", 0.1786, 0.0084, 0.0709], ["H", "4a", 0.0398, 0.3264, 0.7964], ["H", "4a", 0.0085, 0.2514, 0.1232], ["H", "4a", 0.0089, 0.73, 0.5936], ["H", "4a", 0.0474, 0.3297, 0.5181], ["H", "4a", 0.128, 0.6296, 0.6936], ["H", "4a", 0.154, 0.3369, 0.3938], ["H", "4a", 0.1773, 0.091, 0.5973], ["H", "4a", 0.2285, 0.5163, 0.4754], ["H", "4a", 0.2033, 0.9791, 0.4293], ["O", "4a", 0.1876, 0.5553, 0.2411], ["O", "4a", 0.2171, 0.8995, 0.4877], ["O", "4a", 0.2321, 0.0466, 0.3118], ["N", "4a", 0.0937, 0.7532, 0.6614]], "relaxed_in": "r²SCAN+rVV10", "starting_structure": "a measured one from the Crystallography Open Database"}, "ground_state": {"method": "r²SCAN+rVV10", "program": "our DFT code", "energy_above_hull_meV_per_atom": 108, "magnetic_order": "none"}, "run_times": {"this_property": ["Our DFT code, r²SCAN+rVV10 single point with Bader charges (68 atoms, 80 k-points): 58 s on 16 vCPUs (Intel Xeon)."]}}